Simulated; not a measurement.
{"material": "ScRu on 4H-SiC(0001)", "family": "contacts to silicon carbide", "design": {"semiconductor": "4H-SiC", "face": "(0001)", "contact": "ScRu"}, "name": "ScRu on 4H-SiC(0001)", "semiconductor": "4H-SiC", "semiconductor_face": "(0001)", "contact": "ScRu", "contact_structure": "relaxed from COD 1523180", "contact_space_group": "Pm-3m", "spin": "none, so any magnetic order is left out", "terminating_element": null, "segregated_element": null, "method": "Periodic cells of alternating semiconductor and contact, each with two interfaces and its own orientation of the contact, which takes the strain. The learned potential PET-MAD chose each cell's endings and arrangement. Our DFT code then relaxed all but the semiconductor's middle in r²SCAN (PAW, 480 eV). A barrier joins r²SCAN's Fermi level to the bulk's HSE06 band edges through the electrostatic potential in that middle, with spin–orbit coupling in the valence edge. It is the named face's, and the interface energy is the mean of that face's and the opposite one's. The interface energy is against the bulk semiconductor and the strained contact, whose strain energy is the learned potential's, at the chemical potentials given, and against the pure element for any added atoms. A relaxation has settled once its forces are under 0.12 eV/Å and the next step promises under 0.03 eV, or once they are under 0.35 eV/Å and two steps have gained under 0.03 eV.", "check_against_measurements": {"summary": "This method failed its comparison with measurements on such contacts. Against 8 published barriers of cleanly laid or reacted contacts on bare 6H-SiC, it was 0.39 eV off (root mean square), and 0.18 eV too high on average. Seven more, on oxygen-covered 3C-SiC, were 0.71 eV too low. Over all 15, the difference between two contacts was 0.51 eV off, which is worse than the 0.41 eV of predicting none, and had the right sign in only 12 of 23 pairs that differ by 0.2 eV or more. Most compounds, and interface energies, are unchecked. The calculated gaps are 0.11 to 0.14 eV under the measured ones in Hara's thesis (Kyoto University). So these values are this method's, and aren't known to be a real contact's.", "properties": {}}, "notes": ["on this polar face the barrier is rough, as the potential's slope in the semiconductor's middle is followed in a straight line to the face", "every interface is clean and at 0 K; the search lets the outer 3 to 4 Å of each crystal mix, which for a reactive metal can take up most or all of the contact, as that may be only 11 Å thick", "the search is short and can miss the lowest arrangement, and the barriers have no image lowering or band bending", "the k-mesh is shifted to leave out the zone's centre, so states at a band's very edge aren't sampled; a negative barrier means that the Fermi level lies in the band, and its size is rough", "VASP supplied the band edges' small steps from the k-mesh to the true extrema, and the spin–orbit shift", "the search could add or remove outer atoms, so the element that meets the contact needn't be the one that usually ends this face"], "caution": "Some of these results are doubtful; see the notes after them.", "electron_barrier_eV": 1.11, "hole_barrier_eV": 2.03, "hse06_band_gap_eV": 3.14, "interface_energy_J_per_m2": 1.05, "values_are": "means over the cells", "cells_without_a_result": 0, "barrier_standard_error_eV": 0.29, "barrier_standard_error_is": "from these cells' scatter", "chemical_potentials_against_the_elements_eV": {"Si": -0.36, "C": -0.36, "Sc": -0.58, "Ru": -0.58}, "cells": [{"contact_face": "(111)", "contact_strains_percent": [2.2, 2.2], "area_angstrom2": 73.7, "formula": "C72Ru28Sc33Si78", "electron_barrier_eV": 0.54, "hole_barrier_eV": 2.6, "interface_energy_J_per_m2": 0.98, "rough_electron_barrier_at_the_opposite_face_eV": 2.2, "k_mesh": [4, 4, 1], "largest_force_eV_per_angstrom": 0.081, "relaxation_settled": true, "thickest_mixed_layer_angstrom": 1.7, "contact_atoms": 61, "contact_atoms_over_3.6_angstrom_from_the_semiconductors": 35, "structure_from_the_learned_potential": {"lattice_angstrom": [[9.227, 0.0, 0.0], [-4.614, 7.991, 0.0], [5.291, -2.153, 35.852]], "species": ["Ru", "Ru", "Ru", "Ru", "Sc", "Sc", "Sc", "Sc", "Ru", "Ru", "Ru", "Ru", "Si", "Sc", "Sc", "Sc", "Sc", "Sc", "Sc", "Si", "Si", "Si", "Si", "C", "C", "C", "C", "C", "C", "C", "C", "C", "Si", "Si", "Si", "Si", "Si", "Si", "Si", "Si", "Si", "C", "C", "C", "C", "C", "C", "C", "C", "C", "Si", "Si", "Si", "Si", "Si", "Si", "Si", "Si", "Si", "C", "C", "C", "C", "C", "C", "C", "C", "C", "Si", "Si", "Si", "Si", "Si", "Si", "Si", "Si", "Si", "C", "C", "C", "C", "C", "C", "C", "C", "C", "Si", "Si", "Si", "Si", "Si", "Si", "Si", "Si", "Si", "C", "C", "C", "C", "C", "C", "C", "C", "C", "Si", "Si", "Si", "Si", "Si", "Si", "Si", "Si", "Si", "C", "C", "C", "C", "C", "C", "C", "C", "C", "Si", "Si", "Si", "Si", "Si", "Si", "Si", "Si", "Si", "C", "C", "C", "C", "C", "C", "C", "C", "C", "Si", "Si", "Si", "Si", "Si", "Si", "Si", "Si", "Si", "Si", "C", "C", "C", "C", "C", "C", "C", "C", "C", "Si", "Si", "Si", "Si", "Si", "Si", "Si", "Si", "Sc", "Sc", "Sc", "Si", "Ru", "Ru", "Ru", "Ru", "Sc", "Sc", "Sc", "Sc", "Ru", "Ru", "Ru", "Ru", "Sc", "Sc", "Sc", "Sc", "Ru", "Ru", "Ru", "Ru", "Sc", "Sc", "Sc", "Sc", "Ru", "Ru", "Ru", "Ru", "Sc", "Sc", "Sc", "Sc", "Ru", "Ru", "Ru", "Ru", "Sc", "Sc", "Sc", "Sc"], "cartesian_positions_angstrom": [[9.227, -0.009, -13.883], [6.908, 3.98, -13.661], [4.614, 0.003, -13.666], [2.32, 3.981, -13.663], [-2.3, 6.645, -12.99], [-0.001, 2.664, -12.985], [2.298, 6.646, -12.992], [4.613, 2.654, -12.832], [7.078, 1.237, -11.663], [0.0, 5.322, -11.626], [4.614, 5.506, -11.666], [2.149, 1.234, -11.662], [9.226, -0.007, -11.65], [7.0, 4.038, -11.101], [-0.001, 7.892, -11.102], [2.229, 4.04, -11.101], [-2.793, 6.935, -9.952], [0.003, 2.095, -9.953], [2.791, 6.939, -9.952], [5.876, 1.93, -9.736], [4.615, 4.121, -9.737], [3.348, 1.927, -9.736], [-0.002, 5.323, -9.271], [-1.453, 4.486, -7.938], [-0.001, 7.002, -7.937], [1.451, 4.487, -7.937], [6.157, 1.77, -7.867], [4.614, 4.445, -7.868], [3.069, 1.77, -7.866], [-0.0, 1.772, -7.81], [3.078, 7.103, -7.811], [-3.079, 7.103, -7.811], [6.187, 3.57, -7.31], [4.613, 0.843, -7.31], [3.039, 3.571, -7.311], [7.704, 0.877, -7.248], [4.613, 6.231, -7.248], [1.522, 0.877, -7.247], [1.561, 6.227, -7.2], [-0.0, 3.523, -7.198], [-1.563, 6.228, -7.2], [1.536, 6.214, -5.319], [4.615, 0.868, -5.387], [3.06, 3.56, -5.387], [4.614, 6.21, -5.34], [7.686, 0.889, -5.34], [6.169, 3.561, -5.387], [-1.536, 6.214, -5.319], [1.542, 0.89, -5.339], [0.001, 3.553, -5.318], [3.081, 7.105, -4.723], [6.152, 1.775, -4.744], [4.614, 4.439, -4.744], [-3.081, 7.106, -4.723], [-0.001, 1.769, -4.723], [-1.538, 4.438, -4.716], [-0.0, 7.103, -4.716], [3.076, 1.774, -4.744], [1.539, 4.438, -4.716], [3.076, 7.103, -2.836], [6.152, 1.776, -2.836], [4.614, 4.44, -2.836], [-3.076, 7.103, -2.836], [0.0, 1.776, -2.836], [-1.538, 4.44, -2.836], [0.0, 7.103, -2.836], [3.076, 1.776, -2.836], [1.538, 4.44, -2.836], [0.0, 0.0, -2.205], [7.69, 2.664, -2.205], [6.152, 5.327, -2.205], [-1.538, 7.991, -2.205], [1.538, 2.664, -2.205], [0.0, 5.327, -2.205], [1.538, 7.991, -2.205], [4.614, 2.664, -2.205], [3.076, 5.327, -2.205], [0.0, 0.0, -0.312], [7.69, 2.664, -0.312], [6.152, 5.327, -0.312], [-1.538, 7.991, -0.312], [1.538, 2.664, -0.312], [0.0, 5.327, -0.312], [1.538, 7.991, -0.312], [4.614, 2.664, -0.312], [3.076, 5.327, -0.312], [3.076, 7.103, 0.312], [6.152, 1.776, 0.312], [4.614, 4.44, 0.312], [-3.076, 7.103, 0.312], [0.0, 1.776, 0.312], [-1.538, 4.44, 0.312], [0.0, 7.103, 0.312], [3.076, 1.776, 0.312], [1.538, 4.44, 0.312], [3.076, 7.103, 2.199], [6.152, 1.776, 2.199], [4.614, 4.44, 2.199], [-3.076, 7.103, 2.199], [0.0, 1.776, 2.199], [-1.538, 4.44, 2.199], [0.0, 7.103, 2.199], [3.076, 1.776, 2.199], [1.538, 4.44, 2.199], [1.538, 6.215, 2.83], [4.614, 0.888, 2.83], [3.076, 3.552, 2.83], [4.614, 6.215, 2.83], [7.69, 0.888, 2.83], [6.152, 3.552, 2.83], [-1.538, 6.215, 2.83], [1.538, 0.888, 2.83], [0.0, 3.552, 2.83], [1.55, 6.224, 4.737], [4.614, 0.89, 4.707], [3.075, 3.556, 4.712], [4.606, 6.221, 4.74], [7.69, 0.875, 4.738], [6.152, 3.555, 4.755], [-1.539, 6.217, 4.755], [1.535, 0.889, 4.712], [0.001, 3.553, 4.758], [3.081, 7.101, 5.41], [6.149, 1.758, 5.333], [4.594, 4.448, 5.345], [-3.092, 7.119, 5.344], [0.0, 1.755, 5.342], [-1.537, 4.441, 5.361], [0.015, 7.117, 5.332], [3.075, 1.778, 5.303], [1.557, 4.452, 5.342], [3.073, 1.78, 7.161], [6.134, 1.742, 7.215], [0.022, 7.139, 7.214], [1.575, 4.452, 7.235], [0.011, 1.74, 7.235], [-3.092, 7.139, 7.24], [4.577, 4.441, 7.241], [3.089, 7.099, 7.363], [-1.537, 4.44, 7.359], [6.046, 5.392, 7.798], [1.549, 2.66, 7.799], [0.108, 5.404, 7.805], [7.68, 2.534, 7.805], [3.086, 0.026, 7.809], [4.598, 2.646, 7.81], [1.537, 7.994, 7.965], [3.076, 5.317, 8.013], [-4.601, 7.999, 8.014], [-1.535, 4.441, 9.406], [1.545, 2.662, 9.635], [3.098, 0.045, 9.654], [4.587, 2.623, 9.656], [6.145, 5.334, 9.701], [-0.004, 5.366, 9.712], [7.655, 2.652, 9.715], [6.127, 0.014, 9.888], [3.072, 5.27, 9.993], [0.047, 0.032, 9.994], [3.045, 1.793, 10.366], [-2.868, 7.05, 10.462], [4.768, 4.288, 10.465], [1.358, 4.312, 10.478], [0.023, 1.997, 10.478], [-0.11, 7.126, 10.501], [6.078, 1.86, 10.503], [3.033, 7.129, 10.68], [-1.612, 4.482, 12.102], [3.059, 4.749, 12.415], [0.498, 0.309, 12.42], [5.394, 0.443, 12.649], [-1.468, 7.264, 12.665], [5.28, 2.975, 12.672], [0.736, 3.128, 12.696], [2.857, 7.232, 13.108], [2.989, 1.829, 13.866], [0.641, 5.853, 13.914], [7.556, 1.846, 13.924], [5.374, 5.778, 14.051], [-1.61, 4.48, 14.667], [2.984, 4.482, 14.852], [0.686, 0.504, 14.858], [5.254, 0.522, 14.896], [5.286, 3.131, 15.751], [2.98, 7.166, 15.856], [0.675, 3.161, 15.704], [-1.608, 7.181, 15.753], [7.594, 1.845, 16.609], [5.32, 5.809, 16.628], [2.977, 1.832, 16.614], [0.66, 5.821, 16.581], [2.99, 4.462, 17.559], [5.276, 0.525, 17.617], [-1.63, 4.483, 17.526], [0.697, 0.52, 17.584], [5.296, 3.167, 18.463], [3.0, 7.161, 18.469], [0.673, 3.156, 18.433], [-1.639, 7.158, 18.45], [0.673, 5.816, 19.268], [2.978, 1.837, 19.365], [5.299, 5.825, 19.354], [7.607, 1.843, 19.358], [2.988, 4.493, 20.273], [5.292, 0.505, 20.287], [-1.631, 4.494, 20.264], [0.68, 0.501, 20.36], [-1.64, 7.167, 21.13], [0.678, 3.153, 21.13], [2.999, 7.166, 21.132], [5.294, 3.166, 21.143]]}, "structure_relaxed_in_r2scan": {"lattice_angstrom": [[9.227, 0.0, 0.0], [-4.614, 7.991, 0.0], [5.304, -2.156, 35.843]], "species": ["Ru", "Ru", "Ru", "Ru", "Sc", "Sc", "Sc", "Sc", "Ru", "Ru", "Ru", "Ru", "Si", "Sc", "Sc", "Sc", "Sc", "Sc", "Sc", "Si", "Si", "Si", "Si", "C", "C", "C", "C", "C", "C", "C", "C", "C", "Si", "Si", "Si", "Si", "Si", "Si", "Si", "Si", "Si", "C", "C", "C", "C", "C", "C", "C", "C", "C", "Si", "Si", "Si", "Si", "Si", "Si", "Si", "Si", "Si", "C", "C", "C", "C", "C", "C", "C", "C", "C", "Si", "Si", "Si", "Si", "Si", "Si", "Si", "Si", "Si", "C", "C", "C", "C", "C", "C", "C", "C", "C", "Si", "Si", "Si", "Si", "Si", "Si", "Si", "Si", "Si", "C", "C", "C", "C", "C", "C", "C", "C", "C", "Si", "Si", "Si", "Si", "Si", "Si", "Si", "Si", "Si", "C", "C", "C", "C", "C", "C", "C", "C", "C", "Si", "Si", "Si", "Si", "Si", "Si", "Si", "Si", "Si", "C", "C", "C", "C", "C", "C", "C", "C", "C", "Si", "Si", "Si", "Si", "Si", "Si", "Si", "Si", "Si", "Si", "C", "C", "C", "C", "C", "C", "C", "C", "C", "Si", "Si", "Si", "Si", "Si", "Si", "Si", "Si", "Sc", "Sc", "Sc", "Si", "Ru", "Ru", "Ru", "Ru", "Sc", "Sc", "Sc", "Sc", "Ru", "Ru", "Ru", "Ru", "Sc", "Sc", "Sc", "Sc", "Ru", "Ru", "Ru", "Ru", "Sc", "Sc", "Sc", "Sc", "Ru", "Ru", "Ru", "Ru", "Sc", "Sc", "Sc", "Sc", "Ru", "Ru", "Ru", "Ru", "Sc", "Sc", "Sc", "Sc"], "cartesian_positions_angstrom": [[9.217, -0.008, -13.874], [6.908, 3.987, -13.682], [4.606, 0.005, -13.678], [2.302, 3.991, -13.681], [-2.308, 6.651, -12.974], [-0.005, 2.666, -12.967], [2.288, 6.652, -12.978], [4.609, 2.664, -12.856], [7.107, 1.212, -11.644], [-0.002, 5.322, -11.646], [4.606, 5.548, -11.639], [2.121, 1.216, -11.64], [9.231, 0.001, -11.636], [6.994, 4.035, -11.102], [-0.008, 7.9, -11.095], [2.229, 4.033, -11.101], [-2.775, 6.921, -9.935], [-0.002, 2.129, -9.936], [2.769, 6.924, -9.938], [5.858, 1.939, -9.734], [4.61, 4.1, -9.734], [3.368, 1.941, -9.732], [0.003, 5.32, -9.287], [-1.458, 4.483, -7.945], [0.001, 7.012, -7.944], [1.459, 4.483, -7.944], [6.153, 1.774, -7.862], [4.615, 4.437, -7.863], [3.076, 1.774, -7.861], [0.001, 1.775, -7.808], [3.076, 7.101, -7.809], [-3.074, 7.101, -7.807], [6.185, 3.568, -7.301], [4.615, 0.849, -7.3], [3.045, 3.568, -7.3], [7.704, 0.877, -7.256], [4.614, 6.23, -7.255], [1.525, 0.878, -7.255], [1.558, 6.225, -7.203], [0.001, 3.527, -7.202], [-1.556, 6.225, -7.203], [1.535, 6.212, -5.321], [4.615, 0.869, -5.376], [3.061, 3.56, -5.376], [4.614, 6.21, -5.34], [7.687, 0.889, -5.341], [6.168, 3.56, -5.377], [-1.533, 6.212, -5.321], [1.542, 0.889, -5.34], [0.001, 3.555, -5.321], [3.081, 7.105, -4.728], [6.155, 1.774, -4.746], [4.614, 4.441, -4.746], [-3.08, 7.105, -4.728], [0.0, 1.769, -4.728], [-1.538, 4.438, -4.72], [0.001, 7.103, -4.72], [3.074, 1.774, -4.746], [1.539, 4.438, -4.72], [3.076, 7.103, -2.836], [6.152, 1.776, -2.836], [4.614, 4.44, -2.836], [-3.076, 7.103, -2.836], [0.0, 1.776, -2.836], [-1.538, 4.44, -2.836], [0.0, 7.103, -2.836], [3.076, 1.776, -2.836], [1.538, 4.44, -2.836], [0.0, 0.0, -2.205], [7.69, 2.664, -2.205], [6.152, 5.327, -2.205], [-1.538, 7.991, -2.205], [1.538, 2.664, -2.205], [0.0, 5.327, -2.205], [1.538, 7.991, -2.205], [4.614, 2.664, -2.205], [3.076, 5.327, -2.205], [0.0, 0.0, -0.312], [7.69, 2.664, -0.312], [6.152, 5.327, -0.312], [-1.538, 7.991, -0.312], [1.538, 2.664, -0.312], [0.0, 5.327, -0.312], [1.538, 7.991, -0.312], [4.614, 2.664, -0.312], [3.076, 5.327, -0.312], [3.076, 7.103, 0.312], [6.152, 1.776, 0.312], [4.614, 4.44, 0.312], [-3.076, 7.103, 0.312], [0.0, 1.776, 0.312], [-1.538, 4.44, 0.312], [0.0, 7.103, 0.312], [3.076, 1.776, 0.312], [1.538, 4.44, 0.312], [3.076, 7.103, 2.199], [6.152, 1.776, 2.199], [4.614, 4.44, 2.199], [-3.076, 7.103, 2.199], [0.0, 1.776, 2.199], [-1.538, 4.44, 2.199], [0.0, 7.103, 2.199], [3.076, 1.776, 2.199], [1.538, 4.44, 2.199], [1.538, 6.215, 2.83], [4.614, 0.888, 2.83], [3.076, 3.552, 2.83], [4.614, 6.215, 2.83], [7.69, 0.888, 2.83], [6.152, 3.552, 2.83], [-1.538, 6.215, 2.83], [1.538, 0.888, 2.83], [0.0, 3.552, 2.83], [1.549, 6.222, 4.735], [4.615, 0.888, 4.708], [3.076, 3.555, 4.712], [4.609, 6.218, 4.738], [7.689, 0.875, 4.735], [6.153, 3.553, 4.753], [-1.539, 6.214, 4.753], [1.535, 0.886, 4.712], [0.003, 3.55, 4.755], [3.082, 7.1, 5.405], [6.149, 1.759, 5.336], [4.596, 4.446, 5.348], [-3.09, 7.115, 5.348], [-0.001, 1.753, 5.343], [-1.534, 4.438, 5.357], [0.014, 7.114, 5.336], [3.075, 1.776, 5.306], [1.557, 4.452, 5.343], [3.07, 1.779, 7.157], [6.136, 1.746, 7.214], [0.018, 7.132, 7.214], [1.572, 4.452, 7.23], [0.007, 1.742, 7.229], [-3.09, 7.13, 7.24], [4.583, 4.439, 7.24], [3.087, 7.097, 7.353], [-1.532, 4.437, 7.35], [6.057, 5.382, 7.816], [1.546, 2.66, 7.802], [0.103, 5.398, 7.817], [7.68, 2.54, 7.818], [3.083, 0.028, 7.818], [4.593, 2.644, 7.818], [1.534, 7.993, 7.961], [3.078, 5.315, 8.013], [-4.601, 7.996, 8.012], [-1.528, 4.434, 9.443], [1.536, 2.666, 9.625], [3.094, 0.051, 9.658], [4.579, 2.622, 9.658], [6.148, 5.329, 9.71], [0.008, 5.367, 9.719], [7.659, 2.638, 9.719], [6.136, 0.009, 9.875], [3.082, 5.273, 9.988], [0.05, 0.023, 9.986], [3.028, 1.804, 10.401], [-2.866, 7.049, 10.473], [4.767, 4.283, 10.473], [1.378, 4.31, 10.484], [0.032, 1.979, 10.482], [-0.106, 7.134, 10.495], [6.072, 1.852, 10.496], [3.047, 7.122, 10.679], [-1.608, 4.479, 12.138], [3.076, 4.777, 12.418], [0.483, 0.282, 12.417], [5.4, 0.432, 12.646], [-1.452, 7.279, 12.654], [5.278, 2.947, 12.657], [0.761, 3.116, 12.678], [2.842, 7.246, 13.112], [2.969, 1.842, 13.843], [0.656, 5.866, 13.939], [7.555, 1.829, 13.946], [5.367, 5.786, 14.089], [-1.606, 4.478, 14.708], [2.984, 4.493, 14.861], [0.68, 0.501, 14.864], [5.256, 0.523, 14.895], [5.271, 3.137, 15.771], [2.97, 7.165, 15.883], [0.679, 3.161, 15.708], [-1.617, 7.191, 15.777], [7.584, 1.849, 16.614], [5.302, 5.825, 16.648], [2.976, 1.834, 16.6], [0.651, 5.829, 16.596], [2.975, 4.472, 17.572], [5.275, 0.522, 17.613], [-1.644, 4.491, 17.548], [0.683, 0.527, 17.585], [5.291, 3.172, 18.476], [2.989, 7.168, 18.489], [0.668, 3.158, 18.442], [-1.645, 7.165, 18.46], [0.675, 5.82, 19.283], [2.988, 1.829, 19.366], [5.292, 5.834, 19.37], [7.606, 1.838, 19.363], [2.974, 4.499, 20.276], [5.298, 0.493, 20.289], [-1.624, 4.502, 20.269], [0.68, 0.508, 20.345], [-1.638, 7.17, 21.142], [0.678, 3.156, 21.144], [3.001, 7.171, 21.151], [5.292, 3.166, 21.159]]}}, {"contact_face": "(110)", "contact_strains_percent": [5.3, -5.6], "area_angstrom2": 57.4, "formula": "C63Ru23Sc24Si70", "electron_barrier_eV": 1.36, "hole_barrier_eV": 1.77, "interface_energy_J_per_m2": 0.98, "rough_electron_barrier_at_the_opposite_face_eV": 1.66, "k_mesh": [6, 4, 1], "largest_force_eV_per_angstrom": 0.102, "relaxation_settled": true, "thickest_mixed_layer_angstrom": 0.9, "contact_atoms": 47, "contact_atoms_over_3.6_angstrom_from_the_semiconductors": 28, "structure_from_the_learned_potential": {"lattice_angstrom": [[0.0, 5.327, 0.0], [-10.765, -2.664, 0.0], [-5.185, 0.519, 38.421]], "species": ["Sc", "Sc", "Ru", "Ru", "Ru", "Ru", "Sc", "Sc", "Sc", "Sc", "Sc", "Ru", "Ru", "Ru", "Ru", "Sc", "Si", "Si", "Si", "Si", "Si", "Si", "C", "C", "C", "C", "C", "C", "C", "Si", "Si", "Si", "Si", "Si", "Si", "Si", "C", "C", "C", "C", "C", "C", "C", "Si", "Si", "Si", "Si", "Si", "Si", "Si", "C", "C", "C", "C", "C", "C", "C", "Si", "Si", "Si", "Si", "Si", "Si", "Si", "C", "C", "C", "C", "C", "C", "C", "Si", "Si", "Si", "Si", "Si", "Si", "Si", "C", "C", "C", "C", "C", "C", "C", "Si", "Si", "Si", "Si", "Si", "Si", "Si", "C", "C", "C", "C", "C", "C", "C", "Si", "Si", "Si", "Si", "Si", "Si", "Si", "C", "C", "C", "C", "C", "C", "C", "Si", "Si", "Si", "Si", "Si", "Si", "Si", "C", "C", "C", "C", "C", "C", "C", "Si", "Si", "Si", "Si", "Si", "Si", "Si", "C", "C", "C", "C", "C", "C", "C", "Si", "Si", "Si", "Si", "Si", "Si", "Si", "Ru", "Sc", "Ru", "Ru", "Sc", "Sc", "Sc", "Si", "Ru", "Ru", "Ru", "Sc", "Ru", "Sc", "Sc", "Sc", "Ru", "Ru", "Ru", "Ru", "Sc", "Sc", "Sc", "Sc", "Ru", "Ru", "Ru", "Ru", "Sc", "Sc", "Sc", "Sc"], "cartesian_positions_angstrom": [[-2.021, 0.407, -16.712], [-10.175, -0.158, -16.524], [-7.378, -0.878, -16.426], [-4.795, 1.038, -16.428], [-10.121, 2.494, -16.408], [-2.08, 3.065, -16.398], [-7.406, 1.712, -16.358], [-4.762, 3.743, -16.33], [-8.65, -1.588, -14.386], [-3.413, 1.571, -14.397], [-0.853, 4.282, -14.308], [-6.122, 2.633, -13.94], [-8.836, 1.108, -13.886], [-0.487, 1.687, -13.826], [-3.554, 4.154, -13.726], [-6.108, -0.022, -13.034], [-10.23, 2.772, -12.284], [-1.964, 2.639, -12.268], [-7.688, 2.485, -12.24], [-4.588, 2.664, -12.209], [-9.468, -0.225, -12.202], [-3.058, 0.327, -12.131], [-6.147, -0.013, -10.509], [-10.715, 2.65, -10.425], [-1.591, 2.695, -10.392], [-7.672, 2.61, -10.373], [-9.27, -0.028, -10.367], [-4.622, 2.673, -10.341], [-3.05, 0.053, -10.31], [-7.65, -0.896, -9.838], [-4.652, -0.855, -9.793], [-6.143, 1.704, -9.787], [-1.515, 4.458, -9.78], [-0.036, 1.765, -9.771], [-9.214, 1.75, -9.744], [-3.091, 1.816, -9.686], [-7.688, -0.898, -7.916], [-1.525, 4.447, -7.885], [-4.616, -0.88, -7.885], [-0.017, 1.769, -7.884], [-6.15, 1.761, -7.883], [-9.227, 1.764, -7.87], [-3.079, 1.79, -7.828], [-6.152, 3.544, -7.262], [-9.223, -1.778, -7.26], [-7.682, 0.871, -7.251], [-3.078, 3.57, -7.236], [-10.766, 0.883, -7.24], [-4.622, 0.885, -7.229], [-1.541, 0.888, -7.227], [-1.536, 0.888, -5.341], [-9.227, -1.777, -5.36], [-10.766, 0.885, -5.35], [-6.152, 3.549, -5.359], [-7.689, 0.882, -5.354], [-3.075, 3.559, -5.345], [-4.615, 0.888, -5.34], [-10.762, -0.89, -4.724], [-7.689, -0.892, -4.728], [-9.226, 1.774, -4.729], [-4.618, -0.888, -4.724], [-6.154, 1.775, -4.726], [-1.537, 4.44, -4.72], [-3.077, 1.778, -4.723], [-10.765, -0.888, -2.836], [-7.69, -0.888, -2.836], [-9.227, 1.776, -2.836], [-4.614, -0.888, -2.836], [-6.152, 1.776, -2.836], [-1.538, 4.44, -2.836], [-3.076, 1.776, -2.836], [-9.227, 0.0, -2.205], [-6.152, 0.0, -2.205], [-7.69, 2.664, -2.205], [-3.076, 0.0, -2.205], [-4.614, 2.664, -2.205], [0.0, 0.0, -2.205], [-1.538, 2.664, -2.205], [-9.227, 0.0, -0.312], [-6.152, 0.0, -0.312], [-7.69, 2.664, -0.312], [-3.076, 0.0, -0.312], [-4.614, 2.664, -0.312], [0.0, 0.0, -0.312], [-1.538, 2.664, -0.312], [-10.765, -0.888, 0.312], [-7.69, -0.888, 0.312], [-9.227, 1.776, 0.312], [-4.614, -0.888, 0.312], [-6.152, 1.776, 0.312], [-1.538, 4.44, 0.312], [-3.076, 1.776, 0.312], [-10.765, -0.888, 2.199], [-7.69, -0.888, 2.199], [-9.227, 1.776, 2.199], [-4.614, -0.888, 2.199], [-6.152, 1.776, 2.199], [-1.538, 4.44, 2.199], [-3.076, 1.776, 2.199], [-1.538, 0.888, 2.83], [-9.227, -1.776, 2.83], [-10.765, 0.888, 2.83], [-6.152, 3.552, 2.83], [-7.69, 0.888, 2.83], [-3.076, 3.552, 2.83], [-4.614, 0.888, 2.83], [-1.54, 0.893, 4.728], [-9.222, -1.774, 4.724], [-10.766, 0.89, 4.719], [-6.148, 3.552, 4.733], [-7.681, 0.89, 4.726], [-3.081, 3.552, 4.73], [-4.614, 0.885, 4.734], [-10.759, -0.885, 5.336], [-7.684, -0.883, 5.355], [-9.222, 1.772, 5.337], [-4.617, -0.889, 5.367], [-6.145, 1.778, 5.364], [-1.541, 4.441, 5.335], [-3.083, 1.777, 5.351], [-9.224, 1.762, 7.216], [-10.758, -0.889, 7.223], [-1.545, 4.436, 7.224], [-7.681, -0.879, 7.244], [-3.086, 1.78, 7.254], [-6.142, 1.789, 7.265], [-4.621, -0.883, 7.279], [-1.534, 2.655, 7.819], [-10.752, 2.652, 7.817], [-7.704, 2.668, 7.86], [-3.078, 0.004, 7.868], [-9.214, -0.006, 7.882], [-6.162, 0.02, 7.913], [-4.615, 2.678, 7.926], [-10.758, 2.629, 9.69], [-1.541, 2.634, 9.712], [-7.744, 2.661, 9.717], [-9.223, -0.037, 9.795], [-3.061, 0.008, 9.78], [-6.169, 0.055, 9.826], [-4.602, 2.71, 9.9], [-1.501, 4.391, 10.259], [-0.018, 1.723, 10.3], [-6.22, 1.885, 10.434], [-3.033, 1.763, 10.418], [-9.25, 1.753, 10.481], [-4.622, -0.777, 10.49], [-7.674, -0.945, 10.491], [-1.473, 2.705, 12.038], [-4.49, 2.625, 12.656], [-7.088, -1.739, 12.74], [-9.782, 1.823, 12.8], [-1.761, -0.004, 12.809], [-9.696, -0.879, 12.848], [-7.263, 0.942, 12.901], [-4.671, -0.122, 12.91], [-3.219, 3.968, 14.752], [-0.501, 0.721, 14.97], [-5.826, 1.822, 14.969], [-0.543, 3.374, 15.018], [-8.575, -0.014, 15.063], [-8.565, 2.642, 15.121], [-5.935, -0.882, 15.151], [-3.188, 1.292, 15.153], [-1.867, 2.304, 17.329], [-9.956, 1.643, 17.328], [-4.517, 0.248, 17.331], [-7.241, -1.74, 17.35], [-1.846, -0.378, 17.393], [-9.972, -1.01, 17.358], [-4.509, 2.915, 17.376], [-7.237, 0.936, 17.356], [-0.517, 0.623, 19.722], [-8.597, -0.047, 19.633], [-3.189, 3.937, 19.691], [-5.883, 1.936, 19.612], [-0.51, 3.278, 19.69], [-8.626, 2.652, 19.628], [-3.187, 1.258, 19.699], [-5.869, -0.742, 19.586]]}, "structure_relaxed_in_r2scan": {"lattice_angstrom": [[0.0, 5.327, 0.0], [-10.765, -2.664, 0.0], [-5.195, 0.53, 38.386]], "species": ["Sc", "Sc", "Ru", "Ru", "Ru", "Ru", "Sc", "Sc", "Sc", "Sc", "Sc", "Ru", "Ru", "Ru", "Ru", "Sc", "Si", "Si", "Si", "Si", "Si", "Si", "C", "C", "C", "C", "C", "C", "C", "Si", "Si", "Si", "Si", "Si", "Si", "Si", "C", "C", "C", "C", "C", "C", "C", "Si", "Si", "Si", "Si", "Si", "Si", "Si", "C", "C", "C", "C", "C", "C", "C", "Si", "Si", "Si", "Si", "Si", "Si", "Si", "C", "C", "C", "C", "C", "C", "C", "Si", "Si", "Si", "Si", "Si", "Si", "Si", "C", "C", "C", "C", "C", "C", "C", "Si", "Si", "Si", "Si", "Si", "Si", "Si", "C", "C", "C", "C", "C", "C", "C", "Si", "Si", "Si", "Si", "Si", "Si", "Si", "C", "C", "C", "C", "C", "C", "C", "Si", "Si", "Si", "Si", "Si", "Si", "Si", "C", "C", "C", "C", "C", "C", "C", "Si", "Si", "Si", "Si", "Si", "Si", "Si", "C", "C", "C", "C", "C", "C", "C", "Si", "Si", "Si", "Si", "Si", "Si", "Si", "Ru", "Sc", "Ru", "Ru", "Sc", "Sc", "Sc", "Si", "Ru", "Ru", "Ru", "Sc", "Ru", "Sc", "Sc", "Sc", "Ru", "Ru", "Ru", "Ru", "Sc", "Sc", "Sc", "Sc", "Ru", "Ru", "Ru", "Ru", "Sc", "Sc", "Sc", "Sc"], "cartesian_positions_angstrom": [[-2.01, 0.422, -16.681], [-10.185, -0.142, -16.501], [-7.384, -0.863, -16.416], [-4.813, 1.05, -16.412], [-10.102, 2.512, -16.39], [-2.092, 3.072, -16.375], [-7.432, 1.738, -16.367], [-4.762, 3.749, -16.326], [-8.635, -1.541, -14.38], [-3.421, 1.536, -14.383], [-0.843, 4.298, -14.284], [-6.113, 2.618, -13.949], [-8.849, 1.153, -13.858], [-0.494, 1.687, -13.821], [-3.523, 4.113, -13.722], [-6.115, -0.024, -13.058], [-10.217, 2.795, -12.292], [-1.964, 2.622, -12.271], [-7.67, 2.54, -12.238], [-4.599, 2.653, -12.205], [-9.402, -0.238, -12.196], [-3.058, 0.296, -12.129], [-6.151, -0.011, -10.484], [-10.714, 2.653, -10.432], [-1.593, 2.682, -10.394], [-7.677, 2.615, -10.373], [-9.269, -0.028, -10.36], [-4.623, 2.669, -10.342], [-3.051, 0.044, -10.311], [-7.652, -0.896, -9.822], [-4.654, -0.861, -9.794], [-6.148, 1.711, -9.786], [-1.516, 4.45, -9.787], [-0.035, 1.765, -9.769], [-9.214, 1.751, -9.745], [-3.094, 1.808, -9.689], [-7.691, -0.896, -7.903], [-1.525, 4.445, -7.885], [-4.615, -0.881, -7.882], [-0.018, 1.769, -7.879], [-6.151, 1.765, -7.879], [-9.226, 1.764, -7.868], [-3.081, 1.786, -7.829], [-6.153, 3.545, -7.262], [-9.226, -1.779, -7.261], [-7.682, 0.875, -7.251], [-3.078, 3.567, -7.243], [-10.767, 0.883, -7.245], [-4.624, 0.886, -7.234], [-1.541, 0.886, -7.233], [-1.538, 0.885, -5.342], [-9.228, -1.778, -5.357], [-10.768, 0.885, -5.349], [-6.152, 3.55, -5.356], [-7.69, 0.882, -5.351], [-3.074, 3.559, -5.346], [-4.616, 0.888, -5.341], [-10.764, -0.89, -4.726], [-7.689, -0.892, -4.73], [-9.227, 1.773, -4.731], [-4.616, -0.888, -4.726], [-6.154, 1.776, -4.728], [-1.538, 4.439, -4.722], [-3.077, 1.778, -4.726], [-10.765, -0.888, -2.836], [-7.69, -0.888, -2.836], [-9.227, 1.776, -2.836], [-4.614, -0.888, -2.836], [-6.152, 1.776, -2.836], [-1.538, 4.44, -2.836], [-3.076, 1.776, -2.836], [-9.227, 0.0, -2.205], [-6.152, 0.0, -2.205], [-7.69, 2.664, -2.205], [-3.076, 0.0, -2.205], [-4.614, 2.664, -2.205], [0.0, 0.0, -2.205], [-1.538, 2.664, -2.205], [-9.227, 0.0, -0.312], [-6.152, 0.0, -0.312], [-7.69, 2.664, -0.312], [-3.076, 0.0, -0.312], [-4.614, 2.664, -0.312], [0.0, 0.0, -0.312], [-1.538, 2.664, -0.312], [-10.765, -0.888, 0.312], [-7.69, -0.888, 0.312], [-9.227, 1.776, 0.312], [-4.614, -0.888, 0.312], [-6.152, 1.776, 0.312], [-1.538, 4.44, 0.312], [-3.076, 1.776, 0.312], [-10.765, -0.888, 2.199], [-7.69, -0.888, 2.199], [-9.227, 1.776, 2.199], [-4.614, -0.888, 2.199], [-6.152, 1.776, 2.199], [-1.538, 4.44, 2.199], [-3.076, 1.776, 2.199], [-1.538, 0.888, 2.83], [-9.227, -1.776, 2.83], [-10.765, 0.888, 2.83], [-6.152, 3.552, 2.83], [-7.69, 0.888, 2.83], [-3.076, 3.552, 2.83], [-4.614, 0.888, 2.83], [-1.538, 0.886, 4.726], [-9.22, -1.781, 4.724], [-10.762, 0.884, 4.716], [-6.146, 3.546, 4.728], [-7.679, 0.884, 4.725], [-3.078, 3.548, 4.726], [-4.61, 0.88, 4.731], [-10.757, -0.891, 5.337], [-7.681, -0.89, 5.354], [-9.219, 1.765, 5.342], [-4.614, -0.896, 5.362], [-6.142, 1.774, 5.362], [-1.536, 4.433, 5.334], [-3.079, 1.774, 5.35], [-9.214, 1.752, 7.22], [-10.753, -0.898, 7.222], [-1.534, 4.427, 7.221], [-7.675, -0.895, 7.237], [-3.077, 1.774, 7.251], [-6.135, 1.774, 7.257], [-4.61, -0.896, 7.266], [-1.526, 2.648, 7.826], [-10.744, 2.643, 7.822], [-7.69, 2.654, 7.868], [-3.068, -0.006, 7.862], [-9.206, -0.023, 7.883], [-6.152, 0.001, 7.903], [-4.608, 2.665, 7.921], [-10.748, 2.621, 9.698], [-1.526, 2.627, 9.719], [-7.712, 2.635, 9.728], [-9.203, -0.055, 9.788], [-3.05, -0.01, 9.76], [-6.147, 0.015, 9.798], [-4.588, 2.682, 9.885], [-1.494, 4.393, 10.283], [-0.002, 1.716, 10.307], [-6.188, 1.819, 10.432], [-3.02, 1.738, 10.417], [-9.227, 1.728, 10.478], [-4.602, -0.803, 10.467], [-7.652, -0.962, 10.512], [-1.494, 2.691, 12.029], [-4.502, 2.65, 12.632], [-7.107, -1.666, 12.807], [-9.83, 1.869, 12.787], [-1.798, -0.013, 12.855], [-9.699, -0.822, 12.849], [-7.304, 1.018, 12.905], [-4.706, -0.091, 12.906], [-3.26, 4.005, 14.794], [-0.516, 0.732, 15.018], [-5.869, 1.866, 15.006], [-0.559, 3.385, 15.014], [-8.584, 0.02, 15.086], [-8.599, 2.681, 15.118], [-5.962, -0.834, 15.165], [-3.212, 1.323, 15.173], [-1.887, 2.315, 17.331], [-9.973, 1.66, 17.346], [-4.548, 0.281, 17.337], [-7.263, -1.713, 17.36], [-1.866, -0.366, 17.381], [-9.984, -0.989, 17.355], [-4.53, 2.946, 17.374], [-7.263, 0.966, 17.358], [-0.53, 0.632, 19.698], [-8.606, -0.036, 19.64], [-3.214, 3.964, 19.677], [-5.889, 1.967, 19.612], [-0.529, 3.289, 19.68], [-8.647, 2.656, 19.633], [-3.19, 1.294, 19.688], [-5.893, -0.712, 19.58]]}}, {"contact_face": "(111)", "contact_strains_percent": [4.0, 4.0], "area_angstrom2": 57.4, "formula": "C56Ru21Sc24Si62", "electron_barrier_eV": 1.43, "hole_barrier_eV": 1.71, "interface_energy_J_per_m2": 1.19, "rough_electron_barrier_at_the_opposite_face_eV": 2.24, "k_mesh": [4, 4, 1], "largest_force_eV_per_angstrom": 0.326, "relaxation_settled": false, "thickest_mixed_layer_angstrom": 1.8, "contact_atoms": 45, "contact_atoms_over_3.6_angstrom_from_the_semiconductors": 27, "structure_from_the_learned_potential": {"lattice_angstrom": [[-1.538, 7.991, 0.0], [-6.152, -5.327, 0.0], [-3.034, -0.334, 35.607]], "species": ["Ru", "Ru", "Ru", "Sc", "Sc", "Sc", "Ru", "Ru", "Si", "Si", "Ru", "Sc", "Sc", "Si", "Sc", "Si", "Si", "Si", "C", "C", "C", "C", "C", "C", "C", "Si", "Si", "Si", "Si", "Si", "Si", "Si", "C", "C", "C", "C", "C", "C", "C", "Si", "Si", "Si", "Si", "Si", "Si", "Si", "C", "C", "C", "C", "C", "C", "C", "Si", "Si", "Si", "Si", "Si", "Si", "Si", "C", "C", "C", "C", "C", "C", "C", "Si", "Si", "Si", "Si", "Si", "Si", "Si", "C", "C", "C", "C", "C", "C", "C", "Si", "Si", "Si", "Si", "Si", "Si", "Si", "C", "C", "C", "C", "C", "C", "C", "Si", "Si", "Si", "Si", "Si", "Si", "Si", "C", "C", "C", "C", "C", "C", "C", "Si", "Si", "Si", "Si", "Si", "Si", "Si", "Si", "C", "C", "C", "C", "C", "C", "C", "Si", "Si", "Si", "Si", "Si", "Si", "Sc", "Sc", "Sc", "Ru", "Ru", "Ru", "Sc", "Sc", "Sc", "Ru", "Ru", "Ru", "Sc", "Sc", "Sc", "Ru", "Ru", "Ru", "Sc", "Sc", "Sc", "Ru", "Ru", "Ru", "Sc", "Sc", "Sc", "Ru", "Ru", "Ru", "Sc", "Sc", "Sc"], "cartesian_positions_angstrom": [[-5.203, -2.741, -13.721], [-2.086, 6.106, -13.648], [-3.569, 1.611, -13.428], [-4.228, 4.188, -12.976], [-0.975, 0.75, -12.735], [-5.681, 0.044, -12.666], [-1.446, 3.422, -11.645], [-3.069, -1.113, -11.524], [-4.985, -2.556, -11.521], [-2.45, 5.589, -11.512], [-6.167, 2.953, -11.456], [-3.221, 1.65, -10.65], [-4.47, 4.453, -9.961], [-6.43, -3.407, -9.958], [-0.943, -0.586, -9.708], [-1.117, 4.72, -9.716], [-4.535, -0.612, -9.709], [-5.902, 1.437, -9.712], [-6.185, -3.553, -7.982], [-3.089, 1.778, -7.958], [-1.519, 4.455, -7.881], [-4.582, -0.899, -7.85], [-6.158, 1.758, -7.853], [-4.62, 4.447, -7.819], [-1.54, -0.901, -7.716], [-3.084, 3.52, -7.303], [-1.595, 0.91, -7.263], [-6.152, 3.562, -7.302], [-4.57, 0.907, -7.251], [-6.14, -1.785, -7.27], [-3.053, -1.797, -7.213], [-1.543, 6.21, -7.17], [-1.537, 0.905, -5.349], [-3.067, 3.552, -5.368], [-6.147, -1.783, -5.371], [-1.527, 6.204, -5.304], [-3.086, -1.777, -5.318], [-4.608, 0.89, -5.346], [-6.17, 3.548, -5.379], [-6.153, -3.554, -4.73], [-1.537, 4.426, -4.724], [-4.614, -0.887, -4.724], [-6.145, 1.778, -4.724], [-1.542, -0.882, -4.73], [-3.073, 1.785, -4.73], [-4.617, 4.433, -4.743], [-6.152, -3.552, -2.836], [-1.538, 4.44, -2.836], [-4.614, -0.888, -2.836], [-6.152, 1.776, -2.836], [-1.538, -0.888, -2.836], [-3.076, 1.776, -2.836], [-4.614, 4.44, -2.836], [-4.614, -2.664, -2.205], [-6.152, 0.0, -2.205], [-3.076, 0.0, -2.205], [-4.614, 2.664, -2.205], [0.0, 0.0, -2.205], [-1.538, 2.664, -2.205], [-3.076, 5.327, -2.205], [-4.614, -2.664, -0.312], [-6.152, 0.0, -0.312], [-3.076, 0.0, -0.312], [-4.614, 2.664, -0.312], [0.0, 0.0, -0.312], [-1.538, 2.664, -0.312], [-3.076, 5.327, -0.312], [-6.152, -3.552, 0.312], [-1.538, 4.44, 0.312], [-4.614, -0.888, 0.312], [-6.152, 1.776, 0.312], [-1.538, -0.888, 0.312], [-3.076, 1.776, 0.312], [-4.614, 4.44, 0.312], [-6.152, -3.552, 2.199], [-1.538, 4.44, 2.199], [-4.614, -0.888, 2.199], [-6.152, 1.776, 2.199], [-1.538, -0.888, 2.199], [-3.076, 1.776, 2.199], [-4.614, 4.44, 2.199], [-1.538, 0.888, 2.83], [-3.076, 3.552, 2.83], [-6.152, -1.776, 2.83], [-1.538, 6.215, 2.83], [-3.076, -1.776, 2.83], [-4.614, 0.888, 2.83], [-6.152, 3.552, 2.83], [-1.528, 0.88, 4.753], [-3.07, 3.546, 4.726], [-6.153, -1.776, 4.76], [-1.553, 6.221, 4.728], [-3.071, -1.767, 4.728], [-4.618, 0.887, 4.714], [-6.147, 3.565, 4.743], [-6.148, -3.555, 5.367], [-1.55, 4.454, 5.348], [-4.602, -0.879, 5.344], [-6.16, 1.776, 5.31], [-1.549, -0.895, 5.383], [-3.078, 1.76, 5.329], [-4.591, 4.454, 5.337], [-6.155, 1.77, 7.175], [-3.092, 1.751, 7.209], [-4.568, 4.455, 7.224], [-4.594, -0.868, 7.238], [-1.55, 4.475, 7.242], [-1.567, -0.904, 7.319], [-6.148, -3.559, 7.366], [-4.626, 2.666, 7.772], [-1.631, 2.716, 7.793], [-4.518, -2.623, 7.817], [-6.138, 0.016, 7.835], [-1.529, 7.879, 7.86], [-3.094, 0.014, 7.981], [-3.065, 5.324, 8.006], [-6.175, -3.568, 9.529], [-4.62, 2.681, 9.584], [-6.12, 0.063, 9.677], [-1.574, 2.672, 9.679], [-4.59, -2.699, 9.721], [-7.66, 2.635, 9.81], [-3.143, 0.023, 9.944], [-3.046, 5.311, 9.984], [-3.147, 1.939, 10.425], [-1.279, 4.366, 10.472], [-4.804, -1.003, 10.475], [-6.019, 1.814, 10.481], [-4.662, 4.305, 10.478], [-1.536, -0.788, 10.671], [-5.715, -3.968, 12.226], [-2.817, 5.012, 12.418], [-3.81, 0.335, 12.465], [-4.66, 3.001, 12.671], [-6.182, -1.201, 12.718], [-1.468, -0.442, 13.088], [-6.665, 1.306, 13.851], [-1.999, 2.281, 13.96], [-3.66, -2.25, 14.052], [-5.623, -4.008, 14.721], [-2.564, 4.863, 14.856], [-4.096, 0.448, 14.869], [-6.163, -1.311, 15.747], [-1.52, -0.452, 15.809], [-4.621, 3.073, 15.675], [-3.59, -2.234, 16.588], [-6.668, 1.318, 16.562], [-2.037, 2.216, 16.552], [-2.556, 4.867, 17.538], [-4.127, 0.454, 17.538], [-5.612, -4.01, 17.477], [-6.152, -1.332, 18.395], [-1.525, -0.454, 18.395], [-4.62, 3.092, 18.37], [-3.587, -2.225, 19.227], [-6.662, 1.316, 19.308], [-2.045, 2.216, 19.2], [-2.562, 4.893, 20.261], [-4.093, 0.426, 20.226], [-5.642, -4.005, 20.132], [-6.163, -1.309, 21.051], [-1.554, -0.466, 21.003], [-4.582, 3.093, 21.016]]}, "structure_relaxed_in_r2scan": {"lattice_angstrom": [[-1.538, 7.991, 0.0], [-6.152, -5.327, 0.0], [-2.828, -0.735, 35.602]], "species": ["Ru", "Ru", "Ru", "Sc", "Sc", "Sc", "Ru", "Ru", "Si", "Si", "Ru", "Sc", "Sc", "Si", "Sc", "Si", "Si", "Si", "C", "C", "C", "C", "C", "C", "C", "Si", "Si", "Si", "Si", "Si", "Si", "Si", "C", "C", "C", "C", "C", "C", "C", "Si", "Si", "Si", "Si", "Si", "Si", "Si", "C", "C", "C", "C", "C", "C", "C", "Si", "Si", "Si", "Si", "Si", "Si", "Si", "C", "C", "C", "C", "C", "C", "C", "Si", "Si", "Si", "Si", "Si", "Si", "Si", "C", "C", "C", "C", "C", "C", "C", "Si", "Si", "Si", "Si", "Si", "Si", "Si", "C", "C", "C", "C", "C", "C", "C", "Si", "Si", "Si", "Si", "Si", "Si", "Si", "C", "C", "C", "C", "C", "C", "C", "Si", "Si", "Si", "Si", "Si", "Si", "Si", "Si", "C", "C", "C", "C", "C", "C", "C", "Si", "Si", "Si", "Si", "Si", "Si", "Sc", "Sc", "Sc", "Ru", "Ru", "Ru", "Sc", "Sc", "Sc", "Ru", "Ru", "Ru", "Sc", "Sc", "Sc", "Ru", "Ru", "Ru", "Sc", "Sc", "Sc", "Ru", "Ru", "Ru", "Sc", "Sc", "Sc", "Ru", "Ru", "Ru", "Sc", "Sc", "Sc"], "cartesian_positions_angstrom": [[-5.242, -2.71, -13.735], [-2.117, 6.149, -13.642], [-3.597, 1.655, -13.457], [-4.29, 4.197, -12.948], [-1.022, 0.766, -12.748], [-5.71, 0.109, -12.65], [-1.402, 3.425, -11.582], [-3.082, -1.073, -11.561], [-4.994, -2.474, -11.545], [-2.514, 5.552, -11.515], [-6.264, 3.05, -11.398], [-3.256, 1.753, -10.624], [-4.541, 4.558, -9.933], [-6.35, -3.412, -9.935], [-1.018, -0.552, -9.754], [-1.233, 4.804, -9.686], [-4.472, -0.524, -9.72], [-5.926, 1.458, -9.7], [-6.181, -3.547, -7.983], [-3.091, 1.772, -7.964], [-1.531, 4.467, -7.864], [-4.596, -0.89, -7.877], [-6.156, 1.758, -7.837], [-4.617, 4.443, -7.807], [-1.537, -0.901, -7.74], [-3.088, 3.522, -7.299], [-1.593, 0.907, -7.265], [-6.15, 3.564, -7.29], [-4.577, 0.911, -7.238], [-6.148, -1.778, -7.273], [-3.055, -1.793, -7.217], [-1.549, 6.222, -7.168], [-1.538, 0.9, -5.355], [-3.074, 3.553, -5.369], [-6.15, -1.786, -5.376], [-1.532, 6.209, -5.304], [-3.087, -1.767, -5.322], [-4.603, 0.888, -5.345], [-6.168, 3.544, -5.37], [-6.153, -3.559, -4.732], [-1.541, 4.428, -4.728], [-4.617, -0.888, -4.725], [-6.146, 1.775, -4.724], [-1.542, -0.881, -4.726], [-3.068, 1.788, -4.729], [-4.62, 4.441, -4.743], [-6.152, -3.552, -2.836], [-1.538, 4.44, -2.836], [-4.614, -0.888, -2.836], [-6.152, 1.776, -2.836], [-1.538, -0.888, -2.836], [-3.076, 1.776, -2.836], [-4.614, 4.44, -2.836], [-4.614, -2.664, -2.205], [-6.152, 0.0, -2.205], [-3.076, 0.0, -2.205], [-4.614, 2.664, -2.205], [0.0, 0.0, -2.205], [-1.538, 2.664, -2.205], [-3.076, 5.327, -2.205], [-4.614, -2.664, -0.312], [-6.152, 0.0, -0.312], [-3.076, 0.0, -0.312], [-4.614, 2.664, -0.312], [0.0, 0.0, -0.312], [-1.538, 2.664, -0.312], [-3.076, 5.327, -0.312], [-6.152, -3.552, 0.312], [-1.538, 4.44, 0.312], [-4.614, -0.888, 0.312], [-6.152, 1.776, 0.312], [-1.538, -0.888, 0.312], [-3.076, 1.776, 0.312], [-4.614, 4.44, 0.312], [-6.152, -3.552, 2.199], [-1.538, 4.44, 2.199], [-4.614, -0.888, 2.199], [-6.152, 1.776, 2.199], [-1.538, -0.888, 2.199], [-3.076, 1.776, 2.199], [-4.614, 4.44, 2.199], [-1.538, 0.888, 2.83], [-3.076, 3.552, 2.83], [-6.152, -1.776, 2.83], [-1.538, 6.215, 2.83], [-3.076, -1.776, 2.83], [-4.614, 0.888, 2.83], [-6.152, 3.552, 2.83], [-1.528, 0.869, 4.732], [-3.07, 3.534, 4.723], [-6.145, -1.776, 4.738], [-1.546, 6.213, 4.73], [-3.064, -1.773, 4.732], [-4.622, 0.885, 4.722], [-6.145, 3.562, 4.723], [-6.15, -3.558, 5.344], [-1.544, 4.439, 5.344], [-4.599, -0.886, 5.35], [-6.164, 1.786, 5.323], [-1.535, -0.894, 5.392], [-3.072, 1.748, 5.334], [-4.592, 4.444, 5.337], [-6.166, 1.788, 7.201], [-3.075, 1.731, 7.216], [-4.574, 4.441, 7.221], [-4.595, -0.896, 7.247], [-1.539, 4.442, 7.238], [-1.532, -0.896, 7.344], [-6.144, -3.562, 7.239], [-4.605, 2.652, 7.774], [-1.558, 2.651, 7.799], [-4.588, -2.691, 7.815], [-6.138, 0.017, 7.807], [-1.52, 8.002, 7.933], [-3.08, -0.013, 7.969], [-3.057, 5.314, 7.955], [-6.234, -3.397, 10.309], [-4.614, 2.656, 9.594], [-6.12, 0.048, 9.663], [-1.611, 2.669, 9.656], [-4.591, -2.73, 9.678], [-7.661, 2.711, 9.912], [-3.117, -0.012, 9.972], [-3.036, 5.295, 9.953], [-3.157, 1.91, 10.466], [-1.339, 4.375, 10.352], [-4.777, -1.041, 10.38], [-6.023, 1.78, 10.442], [-4.654, 4.307, 10.42], [-1.496, -0.871, 10.655], [-5.368, -4.402, 12.476], [-2.777, 4.755, 12.414], [-3.647, 0.041, 12.389], [-4.428, 2.664, 12.69], [-6.069, -1.652, 12.56], [-1.291, -0.739, 13.129], [-6.469, 0.885, 13.848], [-1.834, 1.932, 13.886], [-3.479, -2.501, 14.147], [-5.457, -4.378, 14.887], [-2.386, 4.519, 14.855], [-3.924, 0.129, 14.863], [-6.018, -1.668, 15.723], [-1.336, -0.794, 15.824], [-4.433, 2.723, 15.659], [-3.429, -2.575, 16.629], [-6.495, 0.961, 16.576], [-1.871, 1.867, 16.542], [-2.383, 4.52, 17.538], [-3.961, 0.097, 17.535], [-5.446, -4.366, 17.521], [-5.98, -1.682, 18.394], [-1.363, -0.808, 18.414], [-4.44, 2.741, 18.375], [-3.418, -2.575, 19.246], [-6.488, 0.957, 19.312], [-1.881, 1.868, 19.189], [-2.401, 4.54, 20.266], [-3.924, 0.068, 20.233], [-5.469, -4.359, 20.153], [-6.006, -1.676, 21.052], [-1.396, -0.815, 21.004], [-4.418, 2.753, 21.026]]}}], "notes_on_the_results": {"notes": ["the relaxation of cell 3 stopped before it had settled, so those values aren't a fully relaxed interface's", "the chemical potentials given are in the middle of the range that the two crystals allow; the search could add or remove atoms at those, as if from a reservoir, and the interface energy includes what that gained; had the two crystals been their only source, with pure elements left over, the same cells would give about 1.6 J/m², or less if those elements reacted in turn", "in 2 of its 3 cells the two crystals have mixed, so the interface isn't abrupt: the barrier there is that of the mixed layer found, and not of the contact's own crystal and face, and the interface energy includes the heat of that reaction, as far as this thin cell and short search let it go"]}, "run_times": ["structure search with the learned potential PET-MAD, 3 runs (163 to 211 atoms): 503 to 1,046 s each on 16 vCPUs (AMD EPYC, Intel Xeon).", "r²SCAN relaxation in our DFT code, 3 runs (163 to 211 atoms): 155 to 353 s each on 16 vCPUs (AMD EPYC).", "r²SCAN single point in our DFT code (211 atoms): 1,068 s on 16 vCPUs (AMD EPYC).", "r²SCAN single point in our DFT code, 2 runs (163 to 180 atoms): 140 to 551 s each on 16 vCPUs (AMD EPYC, Intel Xeon)."]}